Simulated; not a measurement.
{"material": "Cu(001) on Bi₂O₃(010) (bismite structure)", "family": "metal films on oxides and halides", "design": {"metal": "Cu(001)", "substrate": "Bi2O3(010)"}, "interface": "Cu(001) on Bi₂O₃(010) (bismite structure)", "metal_structure": "fcc", "model": "A clean film on a clean face, at 0 K. It is strained to a common cell with at least six of its atoms to a layer, and never to a smaller one or a multiple of that, even where the two lattices match, so it usually meets the face at many different sites. The work of adhesion is the work to part them, or twice the metal's surface energy if that is less. The contact angle follows from it by the Young–Dupré equation.", "method": "r²SCAN+rVV10 with PAW at 450 eV, in the DFT code. The learned potential PET-MAD searched for the face's reconstruction and the film's placing, and DFT relaxed the lowest that it found, with the ceramic's lower half held and the film's outer layers rigid. There is no dipole correction. Each material's crystal and surface energy, and an insulator's band edges, were calculated once beforehand, and aren't among this design's timed runs.", "check_against_measurements": {"summary": "The work of adhesion was compared with published wetting, mostly read at second hand (Harding 1970, Ogino 1973, Li 1992, Gladkikh 2015, and others). Nearly all is of liquid drops, whose works were divided by 0.78, the median ratio of the liquids' measured tensions to the calculated surface energies. On 46 pairs, changes were 0.73 J/m² off, against 0.84 for predicting none, but changes of substrate alone were no better than predicting none, and Fe, Co and Ni on silica came out about 1 J/m² too low. So the least change is supported only for a change of metal. A single contact angle, fitted to all pairs, does better, at 0.60. Pairs that reacted in the laboratory were left out, though some are allowed here, such as Ti on MgO. The angle was not scored, and the height and the barrier are unchecked. Three pairs that were found later, on Y₂O₃ and BaTiO₃, were missed by 0.4 to 0.6 J/m², and leave those figures nearly as they are. Only 16 of the listed crystals were compared, so the rest are unchecked, as are films of Sb, Bi and compounds.", "properties": {"work of adhesion": {"bar": "missed, with an error in a change of 0.73 J/m² where at most 0.45 was allowed, and 73% of signs right where 80% were needed", "least_change_taken_as_resolved": "0.8 J/m²"}}, "failed": {"a work of adhesion's change between two substrates": "an error in a change of 0.68 J/m², against a bar of 0.45 and 0.60 for predicting no change"}}, "warnings": ["There is no spin–orbit coupling, which weakens the bonds of metallic bismuth, and lowers the conduction edge of a compound of lead or bismuth."], "work_of_adhesion_J_per_m2": 0.79, "work_to_part_J_per_m2": 0.79, "work_to_part_before_sides_relax_J_per_m2": 1.0, "work_to_part_by_PET_MAD_J_per_m2": 0.57, "given_back_as_sides_relax_J_per_m2": {"film": 0.06, "ceramic": 0.15}, "contact_angle_degrees": 127, "metal_surface_energy_J_per_m2": 2.02, "ceramic_surface_energy_mean_of_both_faces_J_per_m2": 0.48, "first_layer_above_highest_ceramic_atom_angstrom": 1.83, "first_layer_to_nearest_ceramic_atom": {"Cu–O": {"least_angstrom": 1.97, "mean_angstrom": 3.17, "film_atoms": 19, "film_atoms_near_the_least": 4, "near_means_within_angstrom": 0.35}, "Cu–Bi": {"least_angstrom": 2.56, "mean_angstrom": 3.32, "film_atoms": 19, "film_atoms_near_the_least": 4, "near_means_within_angstrom": 0.35}}, "in_the_top_angstrom_of_a_cell_of_the_bare_face": "1 O and 1 Bi", "area_angstrom2": 120.7, "film_principal_strains": [0.0413, -0.0375], "angle_as_laid_between_film_shortest_in_plane_bond_and_face_shortest_repeat_degrees": 25.1, "k_mesh": [4, 2, 1], "electron_barrier_with_HSE06_edges_eV": 1.2, "ceramic_HSE06_gap_on_its_mesh_eV": 3.32, "barrier_range_over_the_middle_atoms_eV": 0.1, "barrier_definition": "The bulk's HSE06 conduction edge, lined up on the electrostatic potential at the slab's middle atoms, less the slab's r²SCAN+rVV10 Fermi level. The range is the span of those atoms' line-ups. That span is between single sites of a thin, relaxed slab, and isn't the mean's error. In 173 test designs the innermost atoms alone moved the mean by at most about 0.25 eV.", "bulk_HSE06_and_r2SCAN_edges_seconds_on_16_CPUs": 382, "crystals": ["Bi₂O₃ is indexed in P21/c, with a = 5.855 Å, b = 8.078 Å, c = 7.450 Å, β = 112.7°, as DFT relaxed it. It started from the Crystallography Open Database's entry 1526458, which PET-MAD relaxed first."], "structure_relaxed_by_PET_MAD": {"cell_angstrom": [[-2.259, 5.402, 0.0], [-20.091, -5.402, 0.0], [0.0, 0.0, 33.917]], "elements": ["O", "O", "O", "Bi", "Bi", "Bi", "O", "O", "O", "Bi", "Bi", "Bi", "O", "O", "O", "O", "O", "O", "Bi", "Bi", "Bi", "O", "O", "O", "Bi", "Bi", "Bi", "O", "O", "O", "O", "O", "O", "Bi", "Bi", "Bi", "O", "O", "O", "Bi", "Bi", "Bi", "O", "O", "O", "O", "O", "O", "Bi", "Bi", "Bi", "O", "O", "O", "Bi", "Bi", "Bi", "O", "O", "O", "O", "O", "O", "Bi", "Bi", "Bi", "O", "O", "O", "Bi", "Bi", "Bi", "O", "O", "O", "O", "O", "O", "Bi", "Bi", "Bi", "O", "O", "O", "Bi", "Bi", "Bi", "O", "O", "O", "O", "O", "O", "Bi", "Bi", "Bi", "O", "O", "O", "Bi", "Bi", "Bi", "O", "O", "O", "O", "O", "O", "Bi", "Bi", "Bi", "O", "O", "O", "Bi", "Bi", "Bi", "O", "O", "O", "Cu", "Cu", "Cu", "Cu", "Cu", "Cu", "Cu", "Cu", "Cu", "Cu", "Cu", "Cu", "Cu", "Cu", "Cu", "Cu", "Cu", "Cu", "Cu", "Cu", "Cu", "Cu", "Cu", "Cu", "Cu", "Cu", "Cu", "Cu", "Cu", "Cu", "Cu", "Cu", "Cu", "Cu", "Cu", "Cu", "Cu", "Cu", "Cu", "Cu", "Cu", "Cu", "Cu", "Cu", "Cu", "Cu", "Cu", "Cu", "Cu", "Cu", "Cu", "Cu", "Cu", "Cu", "Cu", "Cu", "Cu", "Cu", "Cu", "Cu", "Cu", "Cu", "Cu", "Cu", "Cu", "Cu", "Cu", "Cu", "Cu", "Cu", "Cu", "Cu", "Cu", "Cu", "Cu", "Cu"], "positions_angstrom": [[-3.211, 4.052, 5.5], [-8.402, -1.35, 5.5], [-15.852, -1.35, 5.5], [-2.568, -0.028, 5.571], [-10.019, -0.028, 5.571], [-17.469, -0.028, 5.571], [-1.508, 1.498, 6.56], [-8.958, 1.498, 6.56], [-16.408, 1.498, 6.56], [-6.741, 2.473, 6.684], [-11.932, -2.929, 6.684], [-19.382, -2.929, 6.684], [-4.314, 1.366, 6.834], [-11.765, 1.366, 6.834], [-16.956, -4.035, 6.834], [-5.395, 4.265, 7.316], [-10.586, -1.137, 7.316], [-18.036, -1.137, 7.316], [-2.823, 3.065, 7.325], [-10.273, 3.065, 7.325], [-15.464, -2.336, 7.325], [-5.839, -1.447, 7.411], [-13.289, -1.447, 7.411], [-20.74, -1.447, 7.411], [-4.737, 0.155, 8.508], [-12.188, 0.155, 8.508], [-19.638, 0.155, 8.508], [-6.564, 1.534, 8.543], [-14.015, 1.534, 8.543], [-19.206, -3.868, 8.543], [-2.799, 1.45, 9.518], [-10.25, 1.45, 9.518], [-15.44, -3.952, 9.518], [-1.083, 0.109, 9.622], [-8.533, 0.109, 9.622], [-15.983, 0.109, 9.622], [-4.46, 3.967, 10.712], [-9.65, -1.435, 10.712], [-17.101, -1.435, 10.712], [-6.643, 2.938, 10.757], [-11.834, -2.463, 10.757], [-19.284, -2.463, 10.757], [-6.852, -1.268, 10.879], [-14.303, -1.268, 10.879], [-21.753, -1.268, 10.879], [-0.595, 1.24, 11.366], [-8.046, 1.24, 11.366], [-15.496, 1.24, 11.366], [-3.114, 2.457, 11.454], [-10.565, 2.457, 11.454], [-15.756, -2.944, 11.454], [-5.283, 1.427, 11.466], [-12.733, 1.427, 11.466], [-17.924, -3.975, 11.466], [-6.388, -0.121, 12.61], [-13.838, -0.121, 12.61], [-21.288, -0.121, 12.61], [-6.909, 3.907, 12.72], [-12.1, -1.495, 12.72], [-19.55, -1.495, 12.72], [-3.223, 3.915, 13.644], [-8.383, -1.495, 13.636], [-15.846, -1.488, 13.628], [-2.702, -0.125, 13.731], [-10.131, -0.127, 13.718], [-17.595, -0.131, 13.712], [-1.587, 1.435, 14.866], [-9.013, 1.412, 14.878], [-16.476, 1.427, 14.848], [-6.856, 2.466, 14.921], [-12.058, -2.94, 14.86], [-19.523, -2.938, 14.876], [-4.379, 1.264, 15.027], [-11.808, 1.249, 14.968], [-17.015, -4.139, 14.974], [-5.434, 4.16, 15.487], [-10.618, -1.264, 15.456], [-18.079, -1.255, 15.46], [-2.937, 2.95, 15.577], [-10.368, 2.936, 15.562], [-15.57, -2.462, 15.556], [-5.971, -1.415, 15.626], [-13.417, -1.425, 15.594], [-20.875, -1.415, 15.599], [-4.841, 0.112, 16.75], [-12.29, 0.105, 16.692], [-19.753, 0.122, 16.698], [-6.557, 1.541, 16.925], [-14.02, 1.5, 16.844], [-19.237, -3.906, 16.86], [-2.855, 1.454, 17.858], [-10.258, 1.411, 17.83], [-15.482, -3.974, 17.822], [-1.062, 0.114, 17.831], [-8.491, 0.09, 17.797], [-15.953, 0.101, 17.789], [-4.387, 3.919, 19.037], [-9.551, -1.512, 18.947], [-17.014, -1.491, 18.945], [-6.494, 3.013, 19.154], [-11.728, -2.403, 18.99], [-19.163, -2.324, 19.01], [-6.795, -1.325, 19.004], [-14.286, -1.27, 18.986], [-21.762, -1.225, 19.011], [-0.567, 1.327, 19.513], [-7.989, 1.211, 19.548], [-15.437, 1.276, 19.488], [-2.978, 2.429, 19.737], [-10.491, 2.376, 19.704], [-15.664, -2.996, 19.697], [-5.202, 1.39, 19.824], [-12.652, 1.409, 19.675], [-17.874, -3.912, 19.742], [-6.492, -0.067, 20.693], [-13.84, -0.05, 20.686], [-21.327, 0.027, 20.715], [-6.976, 3.715, 21.226], [-12.176, -1.533, 20.962], [-19.573, -1.321, 20.91], [-29.396, -0.164, 23.191], [-31.825, 0.118, 23.097], [-34.265, 0.449, 23.08], [-21.845, 1.459, 23.113], [-24.328, 1.756, 23.069], [-26.764, 2.082, 23.029], [-29.29, 2.426, 22.839], [-31.77, 2.65, 23.078], [-31.914, -2.426, 23.054], [-14.297, 3.252, 22.822], [-16.804, 3.464, 23.091], [-19.206, 3.788, 23.06], [-21.654, 3.994, 22.854], [-24.211, 4.283, 23.124], [-24.357, -0.78, 23.075], [-26.786, -0.46, 22.892], [-16.698, 6.059, 23.141], [-16.899, 0.939, 23.088], [-19.346, 1.256, 23.078], [-28.147, -1.578, 24.802], [-30.665, -1.334, 24.853], [-33.151, -1.069, 24.79], [-20.629, 0.068, 24.821], [-23.132, 0.365, 24.852], [-25.625, 0.606, 24.79], [-28.045, 0.978, 24.791], [-30.502, 1.309, 24.802], [-33.002, 1.508, 24.848], [-13.126, 1.835, 24.797], [-15.56, 2.129, 24.788], [-18.065, 2.345, 24.846], [-20.54, 2.655, 24.802], [-22.982, 2.942, 24.792], [-25.502, 3.177, 24.838], [-27.981, 3.476, 24.786], [-15.485, 4.642, 24.82], [-17.98, 4.919, 24.846], [-20.469, 5.16, 24.782], [-29.354, -0.194, 26.637], [-31.826, 0.09, 26.637], [-34.297, 0.375, 26.637], [-21.833, 1.512, 26.637], [-24.304, 1.796, 26.637], [-26.776, 2.08, 26.637], [-29.248, 2.365, 26.637], [-31.72, 2.649, 26.637], [-31.932, -2.468, 26.637], [-14.312, 3.218, 26.637], [-16.784, 3.502, 26.637], [-19.255, 3.786, 26.637], [-21.727, 4.07, 26.637], [-24.198, 4.355, 26.637], [-24.411, -0.762, 26.637], [-26.882, -0.478, 26.637], [-16.677, 6.061, 26.637], [-16.89, 0.943, 26.637], [-19.361, 1.228, 26.637], [-28.171, -1.615, 28.417], [-30.643, -1.331, 28.417], [-33.114, -1.047, 28.417], [-20.65, 0.09, 28.417], [-23.122, 0.375, 28.417], [-25.593, 0.659, 28.417], [-28.065, 0.943, 28.417], [-30.537, 1.228, 28.417], [-33.008, 1.512, 28.417], [-13.129, 1.796, 28.417], [-15.601, 2.08, 28.417], [-18.072, 2.365, 28.417], [-20.544, 2.649, 28.417], [-23.016, 2.933, 28.417], [-25.487, 3.218, 28.417], [-27.959, 3.502, 28.417], [-15.495, 4.639, 28.417], [-17.966, 4.923, 28.417], [-20.438, 5.208, 28.417]]}, "structure_relaxed_by_DFT": {"cell_angstrom": [[-2.259, 5.402, 0.0], [-20.091, -5.402, 0.0], [0.0, 0.0, 33.917]], "elements": ["O", "O", "O", "Bi", "Bi", "Bi", "O", "O", "O", "Bi", "Bi", "Bi", "O", "O", "O", "O", "O", "O", "Bi", "Bi", "Bi", "O", "O", "O", "Bi", "Bi", "Bi", "O", "O", "O", "O", "O", "O", "Bi", "Bi", "Bi", "O", "O", "O", "Bi", "Bi", "Bi", "O", "O", "O", "O", "O", "O", "Bi", "Bi", "Bi", "O", "O", "O", "Bi", "Bi", "Bi", "O", "O", "O", "O", "O", "O", "Bi", "Bi", "Bi", "O", "O", "O", "Bi", "Bi", "Bi", "O", "O", "O", "O", "O", "O", "Bi", "Bi", "Bi", "O", "O", "O", "Bi", "Bi", "Bi", "O", "O", "O", "O", "O", "O", "Bi", "Bi", "Bi", "O", "O", "O", "Bi", "Bi", "Bi", "O", "O", "O", "O", "O", "O", "Bi", "Bi", "Bi", "O", "O", "O", "Bi", "Bi", "Bi", "O", "O", "O", "Cu", "Cu", "Cu", "Cu", "Cu", "Cu", "Cu", "Cu", "Cu", "Cu", "Cu", "Cu", "Cu", "Cu", "Cu", "Cu", "Cu", "Cu", "Cu", "Cu", "Cu", "Cu", "Cu", "Cu", "Cu", "Cu", "Cu", "Cu", "Cu", "Cu", "Cu", "Cu", "Cu", "Cu", "Cu", "Cu", "Cu", "Cu", "Cu", "Cu", "Cu", "Cu", "Cu", "Cu", "Cu", "Cu", "Cu", "Cu", "Cu", "Cu", "Cu", "Cu", "Cu", "Cu", "Cu", "Cu", "Cu", "Cu", "Cu", "Cu", "Cu", "Cu", "Cu", "Cu", "Cu", "Cu", "Cu", "Cu", "Cu", "Cu", "Cu", "Cu", "Cu", "Cu", "Cu", "Cu"], "positions_angstrom": [[-3.211, 4.052, 5.5], [-8.402, -1.35, 5.5], [-15.852, -1.35, 5.5], [-2.568, -0.028, 5.571], [-10.019, -0.028, 5.571], [-17.469, -0.028, 5.571], [-1.508, 1.498, 6.56], [-8.958, 1.498, 6.56], [-16.408, 1.498, 6.56], [-6.741, 2.473, 6.684], [-11.932, -2.929, 6.684], [-19.382, -2.929, 6.684], [-4.314, 1.366, 6.834], [-11.765, 1.366, 6.834], [-16.956, -4.035, 6.834], [-5.395, 4.265, 7.316], [-10.586, -1.137, 7.316], [-18.036, -1.137, 7.316], [-2.823, 3.065, 7.325], [-10.273, 3.065, 7.325], [-15.464, -2.336, 7.325], [-5.839, -1.447, 7.411], [-13.289, -1.447, 7.411], [-20.74, -1.447, 7.411], [-4.737, 0.155, 8.508], [-12.188, 0.155, 8.508], [-19.638, 0.155, 8.508], [-6.564, 1.534, 8.543], [-14.015, 1.534, 8.543], [-19.206, -3.868, 8.543], [-2.799, 1.45, 9.518], [-10.25, 1.45, 9.518], [-15.44, -3.952, 9.518], [-1.083, 0.109, 9.622], [-8.533, 0.109, 9.622], [-15.983, 0.109, 9.622], [-4.46, 3.967, 10.712], [-9.65, -1.435, 10.712], [-17.101, -1.435, 10.712], [-6.643, 2.938, 10.757], [-11.834, -2.463, 10.757], [-19.284, -2.463, 10.757], [-6.852, -1.268, 10.879], [-14.303, -1.268, 10.879], [-21.753, -1.268, 10.879], [-0.595, 1.24, 11.366], [-8.046, 1.24, 11.366], [-15.496, 1.24, 11.366], [-3.114, 2.457, 11.454], [-10.565, 2.457, 11.454], [-15.756, -2.944, 11.454], [-5.283, 1.427, 11.466], [-12.733, 1.427, 11.466], [-17.924, -3.975, 11.466], [-6.388, -0.121, 12.61], [-13.838, -0.121, 12.61], [-21.288, -0.121, 12.61], [-6.909, 3.907, 12.72], [-12.1, -1.495, 12.72], [-19.55, -1.495, 12.72], [-3.208, 3.895, 13.62], [-8.372, -1.514, 13.619], [-15.831, -1.508, 13.608], [-2.676, -0.124, 13.724], [-10.107, -0.126, 13.717], [-17.569, -0.132, 13.707], [-1.563, 1.424, 14.852], [-8.992, 1.403, 14.866], [-16.452, 1.413, 14.837], [-6.828, 2.477, 14.895], [-12.028, -2.934, 14.837], [-19.494, -2.93, 14.846], [-4.343, 1.244, 14.996], [-11.774, 1.232, 14.951], [-16.979, -4.159, 14.946], [-5.396, 4.153, 15.468], [-10.584, -1.269, 15.444], [-18.043, -1.263, 15.443], [-2.915, 2.935, 15.567], [-10.347, 2.922, 15.558], [-15.547, -2.48, 15.547], [-5.939, -1.412, 15.586], [-13.384, -1.426, 15.555], [-20.844, -1.412, 15.552], [-4.83, 0.123, 16.745], [-12.278, 0.108, 16.694], [-19.746, 0.128, 16.69], [-6.516, 1.555, 16.878], [-13.983, 1.506, 16.8], [-19.197, -3.892, 16.809], [-2.855, 1.464, 17.789], [-10.26, 1.419, 17.778], [-15.481, -3.967, 17.757], [-1.063, 0.106, 17.795], [-8.492, 0.087, 17.77], [-15.951, 0.09, 17.751], [-4.384, 3.947, 18.999], [-9.55, -1.489, 18.913], [-17.006, -1.466, 18.914], [-6.506, 3.005, 19.114], [-11.736, -2.424, 18.947], [-19.169, -2.334, 18.963], [-6.805, -1.308, 18.93], [-14.282, -1.274, 18.903], [-21.761, -1.226, 18.932], [-0.574, 1.335, 19.458], [-7.994, 1.219, 19.501], [-15.449, 1.272, 19.437], [-2.975, 2.435, 19.689], [-10.49, 2.386, 19.667], [-15.656, -2.993, 19.65], [-5.201, 1.386, 19.722], [-12.648, 1.397, 19.594], [-17.868, -3.919, 19.647], [-6.457, -0.078, 20.664], [-13.814, -0.078, 20.657], [-21.3, 0.016, 20.681], [-7.004, 3.716, 21.168], [-12.182, -1.568, 20.91], [-19.574, -1.347, 20.856], [-29.423, -0.164, 23.145], [-31.841, 0.124, 23.042], [-34.289, 0.461, 23.051], [-21.848, 1.466, 23.073], [-24.326, 1.776, 23.027], [-26.764, 2.097, 22.991], [-29.296, 2.423, 22.806], [-31.782, 2.663, 23.026], [-31.925, -2.43, 23.003], [-14.317, 3.234, 22.788], [-16.82, 3.48, 23.037], [-19.212, 3.796, 23.003], [-21.673, 3.99, 22.814], [-24.231, 4.29, 23.084], [-24.364, -0.765, 23.02], [-26.801, -0.45, 22.882], [-16.706, 6.072, 23.107], [-16.902, 0.953, 23.036], [-19.362, 1.267, 23.034], [-28.158, -1.58, 24.747], [-30.674, -1.33, 24.796], [-33.154, -1.054, 24.738], [-20.636, 0.073, 24.763], [-23.138, 0.378, 24.8], [-25.622, 0.624, 24.745], [-28.056, 0.984, 24.724], [-30.52, 1.313, 24.75], [-33.008, 1.514, 24.795], [-13.137, 1.844, 24.749], [-15.58, 2.132, 24.743], [-18.073, 2.354, 24.788], [-20.546, 2.666, 24.751], [-22.993, 2.948, 24.747], [-25.509, 3.198, 24.791], [-27.986, 3.493, 24.731], [-15.492, 4.64, 24.768], [-17.989, 4.926, 24.789], [-20.471, 5.174, 24.728], [-29.36, -0.187, 26.557], [-31.831, 0.098, 26.557], [-34.303, 0.382, 26.557], [-21.839, 1.519, 26.557], [-24.31, 1.803, 26.557], [-26.782, 2.088, 26.557], [-29.254, 2.372, 26.557], [-31.725, 2.656, 26.557], [-31.937, -2.461, 26.557], [-14.318, 3.225, 26.557], [-16.789, 3.509, 26.557], [-19.261, 3.793, 26.557], [-21.732, 4.078, 26.557], [-24.204, 4.362, 26.557], [-24.416, -0.755, 26.557], [-26.888, -0.471, 26.557], [-16.683, 6.068, 26.557], [-16.895, 0.95, 26.557], [-19.367, 1.235, 26.557], [-28.177, -1.608, 28.338], [-30.648, -1.324, 28.338], [-33.12, -1.04, 28.338], [-20.656, 0.098, 28.338], [-23.127, 0.382, 28.338], [-25.599, 0.666, 28.338], [-28.071, 0.95, 28.338], [-30.542, 1.235, 28.338], [-33.014, 1.519, 28.338], [-13.135, 1.803, 28.338], [-15.606, 2.088, 28.338], [-18.078, 2.372, 28.338], [-20.55, 2.656, 28.338], [-23.021, 2.94, 28.338], [-25.493, 3.225, 28.338], [-27.965, 3.509, 28.338], [-15.5, 4.646, 28.338], [-17.972, 4.93, 28.338], [-20.444, 5.215, 28.338]]}, "notes_on_the_results": {"warnings": ["The ceramic's top, from which the height is taken, is at its highest O, and 0.40 Å above the bare face's. Of the atoms in its outer 1 Å, 2 of 3 O have risen by 0.14 to 0.40 Å. The rest have kept their heights within 0.1 Å."]}, "run_times": ["search of a film's placings with PET-MAD (196 atoms): 207 s on 16 vCPUs (AMD EPYC).", "r²SCAN+rVV10 relaxation of a slab, 5 runs (76 to 196 atoms): 142 to 1,645 s each on 16 vCPUs (AMD EPYC, Intel Xeon).", "r²SCAN+rVV10 levels of a slab (196 atoms): 383 s on 16 vCPUs (AMD EPYC)."]}